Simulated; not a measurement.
{"formula": "FeTiMoO6", "space_group": "P4_2nm", "property": "band gap and magnetic moments under pressure", "method": {"name": "r²SCAN+U (U = 2.5 eV on Fe, 1.4 eV on Ti and 2.7 eV on Mo), from cells of slightly less and more volume with the shape and atoms relaxed, at 0 K", "program": "dft", "known_error": "In our tests of r²SCAN on nine mostly stiff crystals without moments, the gap's dE/d ln V was on average 1.0 eV from the measured one and its dE/dP 7 meV per GPa, though a soft crystal's error per GPa can be many times that, and those tests say nothing of a magnet's slopes."}, "notes": ["The remaining notes are on the crystal's structure and ground state.", "In our tests on oxides, the gap in r²SCAN with a U missed measured ones by 0.5 eV on average, and was about as often too wide as too narrow.", "r²SCAN+U can choose the wrong magnetic order, or give one to a crystal that really has none."], "caution": "Some of these results are doubtful; see the notes after them.", "structure": {"cell": {"a": 4.687, "c": 8.9}, "sites": [["Fe", "2a", 0, 0, 0], ["Ti", "2a", 0, 0, 0.3346], ["Mo", "2a", 0, 0, 0.6735], ["O", "4c", 0.1877, 0.1877, 0.5037], ["O", "4c", 0.2077, 0.2077, 0.8184], ["O", "4c", 0.211, 0.211, 0.1786]], "relaxed_in": "r²SCAN+U (U = 2.5 eV on Fe, 1.4 eV on Ti and 2.7 eV on Mo)", "starting_structure": "a calculated one from the Alexandria database"}, "values": {"gap_slope_with_pressure_meV_per_GPa": null, "gap_slope_with_log_volume_eV": null, "least_direct_gap_slope_with_log_volume_eV": null, "log_moment_slope_with_log_volume": null, "hydrostatic_bulk_modulus_GPa": null}, "ground_state": {"method": "r²SCAN+U", "program": "dft", "energy_above_hull_meV_per_atom": 63, "band_gap_eV": 0.84, "magnetic_order": "antiferromagnetic"}, "notes_on_the_results": {"notes": ["The atoms move on by up to 0.21 Å once they are relaxed more tightly, even with no strain, so the numbers that follow may be far off, and don't count as results. With 2% less and more volume (steps of 0.02 in ln V), and the shape and atoms relaxed, in the same magnetic order, the pressure changes by +3.42 and −3.00 GPa, which is a bulk modulus of 160 GPa. Each 1% of volume changes a by 0.35% and c by 0.30%. With no strain, the r²SCAN+U gap comes out at 1.09 eV when the crystal is relaxed again, and not 0.84, so no slope is given. From the squeezed cell to the stretched one, the conduction bands begin 1.036, 1.089 and 1.137 eV above the top of the valence bands. The integral of the spin density's size, which is 0.46 μB per atom, changes by +1.42% when squeezed and by −0.78% when stretched. Those make no single slope, as where the spin state changes. The squeezed side alone gives a d ln m/d ln V of −0.71 and the stretched side −0.39, and neither counts as a result.", "Its elastic constants didn't settle whether the structure is mechanically stable, and these results are for it with its symmetry kept."]}, "run_times": {"this_property": ["r²SCAN+U relaxation in a fixed cell, 7 runs (36 atoms, 108 k-points, spin-polarised): from 1.7 min (4 steps) to 12 min (11 steps) on 16 vCPUs, summing to 56 min.", "r²SCAN+U single point with band energies, 3 runs (36 atoms, 108 k-points, spin-polarised): from 1.9 min (bands at 55 k-points) to 3.5 min (bands at 71 k-points) on 16 vCPUs (Intel Xeon), summing to 8.4 min.", "Together these used 17 vCPU-hours."]}}